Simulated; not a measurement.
{"formula": "ScNb2Ga4", "space_group": "I4/mmm", "property": "optical response and colour of a metal", "method": {"name": "r²SCAN", "program": "dft", "known_error": "In our tests on 21 metals, its reflectance near 633 nm missed the measured one by 4 percentage points in the median, but by 19 to 28 in copper, TiN and AuAl₂, and in an earlier test by 38 in VN."}, "notes": ["The spectrum is that of independent particles, without local fields or spin–orbit coupling. The free electrons' damping isn't calculated, but taken as 0.1 eV. The transitions between bands are smeared by 0.1 eV, and their lifetimes, which would smooth peaks and dips, are left out.", "A reflectance is a flat surface's at normal incidence, and the colour is that of its mirror reflection in daylight. They and ε are means over polarisations. The film is free-standing and has that mean ε, and the sunlight is AM1.5G. The sphere is far smaller than the wavelength, and a value for a range is a mean over photon energy. The dip is the lowest clear local minimum from 390 to 750 nm, and its place is only rough.", "The lowest plasmon is taken as the first energy at which ε₁ rises through zero with an ε₂ under 2, or under 5 if that zero is sharp. The strongest peak of energy loss can lie far higher. Over 8 eV ε₁ often grazes zero, so the plasmon can be many eV wide, and another zero could have counted. Its energy hasn't been tested against measurement."], "structure": {"cell": {"a": 6.606, "c": 5.541}, "sites": [["Sc", "2a", 0, 0, 0], ["Nb", "4d", 0, 0.5, 0.25], ["Ga", "8h", 0.3015, 0.3015, 0]], "relaxed_in": "r²SCAN", "starting_structure": "a calculated one from the Alexandria database"}, "values": {"unscreened_plasma_energy_of_free_electrons_eV": 3.61, "least_unscreened_plasma_energy_over_polarisations_eV": 3.54, "polarisation_of_plasmon_and_onset": "none, as they are those of the mean ε", "lowest_plasmon_eV": 16.19, "interband_onset_eV": null, "reflectance_percent": {"450 nm": 49, "550 nm": 46, "633 nm": 44, "650 nm": 46}, "permittivity_at_633_nm": {"ε1": 4.4, "ε2": 14}, "dip_in_reflectance": {"wavelength_nm": 610, "reflectance_percent": 43}, "interband_ε2": {"0.5 eV": 33, "0.75 eV": 34, "1 eV": 33, "1.25 eV": 27, "1.5 eV": 21, "2 eV": 14, "3 eV": 17, "5 eV": 10}, "colour_CIELAB": {"L*": 73, "a*": 0, "b*": -3, "C*": 3}, "sunlight_absorbed_by_an_opaque_piece_percent": 48, "daylight_through_a_10_nm_film_percent": 27, "width_of_hyperbolic_range_eV": 0.0, "absorption_of_a_small_sphere_in_water_um2_per_um3": {"400 to 700 nm": 12, "700 to 1350 nm": 5.7}, "mean_interband_ε2_from_800_to_2500_nm": 29}, "ground_state": {"method": "r²SCAN", "program": "dft", "energy_above_hull_meV_per_atom": 8, "magnetic_order": "none"}, "notes_on_the_results": {"notes": ["The free electrons' plasma energy is 3.61 eV (3.5 across c and 3.8 along c). The mean ε₁ first rises through zero at 0.67 eV, but with an ε₂ of 36 that is too damped to count as a plasmon. The lowest zero that is sharp, or has little loss, is the plasmon at 16.19 eV.", "Up to 8 eV, the mean ε₂ of the transitions between bands has local peaks of 19 at 2.8 eV and 14 at 5.8 eV. It is already over 1 at 0.3 eV, the lowest energy that is looked at, so no onset is given. A clear window, in which it stays under 1 just above the plasmon, is looked for only where the plasmon lies under 5 eV.", "The absorption of a small sphere of it in water has no strong, clear peak between 0.5 and 5 eV, but rises to 48 μm² per μm³ by 5 eV. The sphere's plasmon needs ε₁ near −3.5 and a small ε₂.", "From 3.99 eV to 4.58 eV, ε₁ is negative for one polarisation and positive for another, and that is the widest of several such stretches. But to count as hyperbolic it has to be larger in size than ε₂ in both, and no such range is 0.05 eV wide. Within that stretch it comes nearest at 4.35 eV, where ε is 1.4 + 12i across c and −1.9 + 16i along c."]}, "run_times": {"this_property": ["r²SCAN single point with independent-particle optics (7 atoms, 8×8×8 k-mesh, 97 bands, k·p interpolation between the k-points): 61 s on 4 vCPUs (AMD EPYC)."]}}